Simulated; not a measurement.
{"material": "Ir(111) on SnO₂-ended BaSnO₃(001) (cubic perovskite structure)", "family": "metal films on oxides and halides", "design": {"metal": "Ir(111)", "substrate": "BaSnO3(001):SnO2"}, "interface": "Ir(111) on SnO₂-ended BaSnO₃(001) (cubic perovskite structure)", "metal_structure": "fcc", "model": "A clean film on a clean face, at 0 K. It is strained to a common cell with at least six of its atoms to a layer, and never to a smaller one or a multiple of that, even where the two lattices match, so it usually meets the face at many different sites. The work of adhesion is the work to part them, or twice the metal's surface energy if that is less. The contact angle follows from it by the Young–Dupré equation.", "method": "r²SCAN+rVV10 with PAW at 450 eV, in the DFT code. The learned potential PET-MAD searched for the face's reconstruction and the film's placing, and DFT relaxed the lowest that it found, with the ceramic's lower half held and the film's outer layers rigid. There is no dipole correction. Each material's crystal and surface energy, and an insulator's band edges, were calculated once beforehand, and aren't among this design's timed runs.", "check_against_measurements": {"summary": "The work of adhesion was compared with published wetting, mostly read at second hand (Harding 1970, Ogino 1973, Li 1992, Gladkikh 2015, and others). Nearly all is of liquid drops, whose works were divided by 0.78, the median ratio of the liquids' measured tensions to the calculated surface energies. On 46 pairs, changes were 0.73 J/m² off, against 0.84 for predicting none, but changes of substrate alone were no better than predicting none, and Fe, Co and Ni on silica came out about 1 J/m² too low. So the least change is supported only for a change of metal. A single contact angle, fitted to all pairs, does better, at 0.60. Pairs that reacted in the laboratory were left out, though some are allowed here, such as Ti on MgO. The angle was not scored, and the height and the barrier are unchecked. Three pairs that were found later, on Y₂O₃ and BaTiO₃, were missed by 0.4 to 0.6 J/m², and leave those figures nearly as they are. Only 16 of the listed crystals were compared, so the rest are unchecked, as are films of Sb, Bi and compounds.", "properties": {"work of adhesion": {"bar": "missed, with an error in a change of 0.73 J/m² where at most 0.45 was allowed, and 73% of signs right where 80% were needed", "least_change_taken_as_resolved": "0.8 J/m²"}}, "failed": {"a work of adhesion's change between two substrates": "an error in a change of 0.68 J/m², against a bar of 0.45 and 0.60 for predicting no change"}}, "warnings": ["A barrier below about 1 eV may be no barrier at all, since r²SCAN's Fermi level stops near its own conduction edge, which lies up to 0.8 eV below HSE06's."], "work_of_adhesion_J_per_m2": 1.89, "work_to_part_J_per_m2": 1.89, "work_to_part_before_sides_relax_J_per_m2": 2.83, "work_to_part_by_PET_MAD_J_per_m2": 1.38, "given_back_as_sides_relax_J_per_m2": {"film": 0.14, "ceramic": 0.79}, "contact_angle_degrees": 110, "metal_surface_energy_J_per_m2": 2.91, "ceramic_surface_energy_mean_of_both_faces_J_per_m2": 1.4, "first_layer_above_highest_ceramic_atom_angstrom": 2.16, "first_layer_to_nearest_ceramic_atom": {"Ir–Ba": {"least_angstrom": 4.55, "mean_angstrom": 4.85, "film_atoms": 16, "film_atoms_near_the_least": 10, "near_means_within_angstrom": 0.35}, "Ir–O": {"least_angstrom": 2.12, "mean_angstrom": 2.68, "film_atoms": 16, "film_atoms_near_the_least": 8, "near_means_within_angstrom": 0.35}, "Ir–Sn": {"least_angstrom": 2.53, "mean_angstrom": 3.0, "film_atoms": 16, "film_atoms_near_the_least": 6, "near_means_within_angstrom": 0.35}}, "in_the_top_angstrom_of_a_cell_of_the_bare_face": "2 O and 1 Sn", "area_angstrom2": 101.8, "film_principal_strains": [0.0472, -0.046], "angle_as_laid_between_film_shortest_in_plane_bond_and_face_shortest_repeat_degrees": 5.7, "k_mesh": [3, 3, 1], "electron_barrier_with_HSE06_edges_eV": 0.25, "ceramic_HSE06_gap_on_its_mesh_eV": 2.64, "barrier_range_over_the_middle_atoms_eV": 1.08, "barrier_definition": "The bulk's HSE06 conduction edge, lined up on the electrostatic potential at the slab's middle atoms, less the slab's r²SCAN+rVV10 Fermi level. The range is the span of those atoms' line-ups. That span is between single sites of a thin, relaxed slab, and isn't the mean's error. In 173 test designs the innermost atoms alone moved the mean by at most about 0.25 eV.", "bulk_HSE06_and_r2SCAN_edges_seconds_on_16_CPUs": 5, "structure_relaxed_by_PET_MAD": {"cell_angstrom": [[4.118, 8.237, 0.0], [-8.237, 8.237, 0.0], [0.0, 0.0, 26.269]], "elements": ["Ba", "Ba", "Ba", "Ba", "Ba", "Ba", "O", "O", "O", "O", "O", "O", "Sn", "Sn", "Sn", "Sn", "Sn", "Sn", "O", "O", "O", "O", "O", "O", "O", "O", "O", "O", "O", "O", "Ba", "Ba", "Ba", "Ba", "Ba", "Ba", "O", "O", "O", "O", "O", "O", "Sn", "Sn", "Sn", "Sn", "Sn", "Sn", "O", "O", "O", "O", "O", "O", "O", "O", "O", "O", "O", "O", "Ir", "Ir", "Ir", "Ir", "Ir", "Ir", "Ir", "Ir", "Ir", "Ir", "Ir", "Ir", "Ir", "Ir", "Ir", "Ir", "Ir", "Ir", "Ir", "Ir", "Ir", "Ir", "Ir", "Ir", "Ir", "Ir", "Ir", "Ir", "Ir", "Ir", "Ir", "Ir", "Ir", "Ir", "Ir", "Ir", "Ir", "Ir", "Ir", "Ir", "Ir", "Ir", "Ir", "Ir", "Ir", "Ir", "Ir", "Ir", "Ir", "Ir", "Ir", "Ir", "Ir", "Ir", "Ir", "Ir", "Ir", "Ir", "Ir", "Ir", "Ir", "Ir", "Ir", "Ir"], "positions_angstrom": [[0.0, 12.355, 5.596], [-4.118, 8.236, 5.596], [-4.118, 12.355, 5.596], [-4.118, 16.473, 5.596], [0.0, 4.118, 5.596], [0.0, 8.236, 5.596], [-2.059, 6.178, 5.5], [-2.059, 10.296, 5.5], [-6.177, 6.178, 5.5], [-6.177, 10.296, 5.5], [2.059, 6.178, 5.5], [-2.059, 2.06, 5.5], [-2.059, 6.177, 7.538], [-2.059, 10.296, 7.538], [-6.178, 6.177, 7.538], [-6.178, 10.296, 7.538], [2.059, 6.177, 7.538], [-2.059, 2.059, 7.538], [-4.118, 6.177, 7.538], [-4.118, 10.296, 7.538], [-4.118, 14.414, 7.538], [0.0, 2.059, 7.538], [-0.0, 6.177, 7.538], [-0.0, 10.296, 7.538], [-2.059, 4.118, 7.538], [-2.059, 8.237, 7.538], [-2.059, 12.355, 7.538], [-6.178, 8.237, 7.538], [2.059, 4.118, 7.538], [2.059, 8.237, 7.538], [-4.113, 4.129, 9.648], [-4.142, 8.212, 9.523], [-4.088, 12.38, 9.534], [-0.037, 0.033, 9.569], [-0.007, 4.133, 9.596], [0.018, 8.231, 9.593], [-2.065, 6.02, 9.691], [-1.845, 10.467, 9.629], [-6.016, 6.172, 9.684], [-6.351, 10.12, 9.621], [1.883, 6.284, 9.624], [-2.046, 2.058, 9.798], [-2.101, 6.291, 11.725], [-2.176, 10.234, 11.656], [-6.29, 6.199, 11.722], [-5.992, 10.322, 11.654], [2.15, 6.046, 11.666], [-2.06, 2.046, 11.818], [-4.242, 5.769, 11.972], [-4.088, 10.304, 11.068], [-4.126, 14.522, 11.198], [0.264, 1.555, 11.997], [0.042, 6.193, 11.942], [-0.095, 10.65, 11.982], [-1.916, 4.202, 11.979], [-2.023, 8.244, 11.198], [-2.517, 12.355, 11.972], [-5.56, 8.191, 11.978], [-6.254, 12.307, 11.252], [2.058, 8.143, 11.933], [4.241, 14.381, 14.048], [2.255, 10.283, 14.355], [4.048, 16.956, 14.276], [1.985, 12.802, 14.099], [-0.331, 11.266, 14.101], [1.51, 18.002, 14.234], [1.753, 15.448, 14.22], [-0.476, 13.882, 14.089], [1.161, 20.575, 14.037], [-0.926, 16.475, 14.061], [-3.113, 14.931, 14.22], [6.865, 13.37, 14.19], [-1.106, 19.049, 14.195], [4.658, 9.263, 14.06], [2.416, 7.74, 14.044], [4.622, 11.836, 14.279], [5.899, 14.58, 16.321], [3.867, 10.464, 16.43], [1.515, 8.907, 16.438], [3.566, 13.041, 16.36], [1.232, 11.497, 16.4], [3.045, 18.181, 16.404], [3.341, 15.601, 16.398], [1.047, 14.06, 16.349], [-1.281, 12.517, 16.281], [0.653, 16.634, 16.368], [-1.54, 15.078, 16.331], [0.256, 21.784, 16.356], [0.531, 19.226, 16.377], [-1.865, 17.645, 16.338], [4.05, 7.891, 16.337], [6.178, 11.998, 16.422], [3.364, 6.51, 18.555], [5.423, 10.628, 18.555], [3.106, 9.084, 18.555], [5.165, 13.202, 18.555], [2.849, 11.658, 18.555], [0.532, 10.113, 18.555], [4.908, 15.776, 18.555], [2.592, 14.232, 18.555], [0.275, 12.687, 18.555], [2.334, 16.806, 18.555], [0.018, 15.261, 18.555], [-2.299, 13.717, 18.555], [2.077, 19.38, 18.555], [-0.24, 17.835, 18.555], [-2.556, 16.291, 18.555], [-0.497, 20.409, 18.555], [4.222, 14.403, 20.769], [2.162, 10.285, 20.769], [3.964, 16.977, 20.769], [1.905, 12.859, 20.769], [-0.412, 11.314, 20.769], [1.39, 18.007, 20.769], [1.648, 15.433, 20.769], [-0.669, 13.888, 20.769], [1.133, 20.581, 20.769], [-0.926, 16.462, 20.769], [-3.243, 14.918, 20.769], [6.796, 13.374, 20.769], [-1.184, 19.036, 20.769], [4.736, 9.255, 20.769], [2.42, 7.711, 20.769], [4.479, 11.829, 20.769]]}, "structure_relaxed_by_DFT": {"cell_angstrom": [[4.118, 8.237, 0.0], [-8.237, 8.237, 0.0], [0.0, 0.0, 26.269]], "elements": ["Ba", "Ba", "Ba", "Ba", "Ba", "Ba", "O", "O", "O", "O", "O", "O", "Sn", "Sn", "Sn", "Sn", "Sn", "Sn", "O", "O", "O", "O", "O", "O", "O", "O", "O", "O", "O", "O", "Ba", "Ba", "Ba", "Ba", "Ba", "Ba", "O", "O", "O", "O", "O", "O", "Sn", "Sn", "Sn", "Sn", "Sn", "Sn", "O", "O", "O", "O", "O", "O", "O", "O", "O", "O", "O", "O", "Ir", "Ir", "Ir", "Ir", "Ir", "Ir", "Ir", "Ir", "Ir", "Ir", "Ir", "Ir", "Ir", "Ir", "Ir", "Ir", "Ir", "Ir", "Ir", "Ir", "Ir", "Ir", "Ir", "Ir", "Ir", "Ir", "Ir", "Ir", "Ir", "Ir", "Ir", "Ir", "Ir", "Ir", "Ir", "Ir", "Ir", "Ir", "Ir", "Ir", "Ir", "Ir", "Ir", "Ir", "Ir", "Ir", "Ir", "Ir", "Ir", "Ir", "Ir", "Ir", "Ir", "Ir", "Ir", "Ir", "Ir", "Ir", "Ir", "Ir", "Ir", "Ir", "Ir", "Ir"], "positions_angstrom": [[0.0, 12.355, 5.596], [-4.118, 8.236, 5.596], [-4.118, 12.355, 5.596], [-4.118, 16.473, 5.596], [0.0, 4.118, 5.596], [0.0, 8.236, 5.596], [-2.059, 6.178, 5.5], [-2.059, 10.296, 5.5], [-6.177, 6.178, 5.5], [-6.177, 10.296, 5.5], [2.059, 6.178, 5.5], [-2.059, 2.06, 5.5], [-2.059, 6.177, 7.538], [-2.059, 10.296, 7.538], [-6.178, 6.177, 7.538], [-6.178, 10.296, 7.538], [2.059, 6.177, 7.538], [-2.059, 2.059, 7.538], [-4.118, 6.177, 7.538], [-4.118, 10.296, 7.538], [-4.118, 14.414, 7.538], [0.0, 2.059, 7.538], [0.0, 6.177, 7.538], [0.0, 10.296, 7.538], [-2.059, 4.118, 7.538], [-2.059, 8.237, 7.538], [-2.059, 12.355, 7.538], [-6.178, 8.237, 7.538], [2.059, 4.118, 7.538], [2.059, 8.237, 7.538], [-4.106, 4.124, 9.672], [-4.144, 8.197, 9.514], [-4.074, 12.385, 9.522], [-0.034, 0.045, 9.567], [-0.004, 4.132, 9.61], [0.026, 8.237, 9.608], [-2.061, 6.018, 9.657], [-1.826, 10.473, 9.607], [-6.008, 6.164, 9.651], [-6.362, 10.12, 9.595], [1.878, 6.288, 9.6], [-2.043, 2.055, 9.774], [-2.098, 6.297, 11.703], [-2.19, 10.226, 11.639], [-6.299, 6.205, 11.7], [-5.97, 10.322, 11.634], [2.17, 6.043, 11.641], [-2.034, 2.049, 11.802], [-4.258, 5.763, 11.942], [-4.085, 10.297, 10.994], [-4.116, 14.53, 11.135], [0.276, 1.591, 11.972], [0.054, 6.2, 11.928], [-0.099, 10.614, 11.973], [-1.933, 4.212, 11.925], [-2.037, 8.238, 11.144], [-2.531, 12.357, 11.954], [-5.55, 8.194, 11.938], [-6.233, 12.307, 11.211], [2.075, 8.134, 11.918], [4.255, 14.387, 14.045], [2.26, 10.286, 14.322], [4.01, 16.954, 14.218], [1.988, 12.803, 14.083], [-0.32, 11.265, 14.075], [1.5, 18.003, 14.199], [1.749, 15.447, 14.185], [-0.491, 13.895, 14.061], [1.156, 20.571, 14.026], [-0.923, 16.478, 14.034], [-3.116, 14.92, 14.181], [6.852, 13.369, 14.145], [-1.102, 19.058, 14.163], [4.675, 9.259, 14.05], [2.419, 7.743, 14.045], [4.601, 11.83, 14.221], [5.887, 14.578, 16.282], [3.873, 10.462, 16.37], [1.478, 8.9, 16.373], [3.55, 13.031, 16.303], [1.198, 11.491, 16.342], [3.045, 18.182, 16.346], [3.336, 15.601, 16.346], [1.017, 14.059, 16.304], [-1.325, 12.513, 16.233], [0.629, 16.628, 16.299], [-1.558, 15.074, 16.278], [0.234, 21.777, 16.31], [0.517, 19.218, 16.328], [-1.876, 17.645, 16.291], [4.04, 7.882, 16.28], [6.14, 11.995, 16.363], [3.34, 6.503, 18.507], [5.399, 10.621, 18.507], [3.082, 9.077, 18.507], [5.142, 13.195, 18.507], [2.825, 11.651, 18.507], [0.508, 10.106, 18.507], [4.884, 15.769, 18.507], [2.568, 14.225, 18.507], [0.251, 12.68, 18.507], [2.31, 16.799, 18.507], [-0.006, 15.254, 18.507], [-2.323, 13.71, 18.507], [2.053, 19.373, 18.507], [-0.264, 17.828, 18.507], [-2.58, 16.284, 18.507], [-0.521, 20.402, 18.507], [4.198, 14.396, 20.721], [2.138, 10.278, 20.721], [3.94, 16.97, 20.721], [1.881, 12.852, 20.721], [-0.435, 11.308, 20.721], [1.366, 18.0, 20.721], [1.624, 15.426, 20.721], [-0.693, 13.882, 20.721], [1.109, 20.574, 20.721], [-0.95, 16.455, 20.721], [-3.267, 14.911, 20.721], [6.772, 13.367, 20.721], [-1.208, 19.029, 20.721], [4.712, 9.248, 20.721], [2.396, 7.704, 20.721], [4.455, 11.822, 20.721]]}, "notes_on_the_results": {"warnings": ["The ceramic's top, from which the height is taken, is at its highest O, and 0.32 Å above the bare face's. Of the atoms in its outer 1 Å, 8 of 12 O have risen by 0.26 to 0.32 Å, 1 of 6 Sn has risen by 0.17 Å and 4 of 12 O have sunk by 0.44 to 0.66 Å. The rest have kept their heights within 0.1 Å."]}, "run_times": ["search of a film's placings with PET-MAD (124 atoms): 132 s on 16 vCPUs (AMD EPYC).", "r²SCAN+rVV10 relaxation of a slab, 5 runs (60 to 124 atoms): 44 to 698 s each on 16 vCPUs (AMD EPYC).", "r²SCAN+rVV10 levels of a slab (124 atoms): 142 s on 16 vCPUs (AMD EPYC)."]}